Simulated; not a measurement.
{"formula": "CrTiSnO6", "space_group": "P4_2nm", "property": "spontaneous polarisation and its reversal", "method": {"name": "r²SCAN+U (U = 1 eV on Cr and 1.4 eV on Ti), with a search for a non-polar structure from which the Berry phase could be followed, at 0 K", "program": "The DFT code, with our own scripts for that search", "known_error": "The error of these figures isn't known, since our tests against measurement counted no such run."}, "notes": ["References were sought only in the crystal's primitive cell. An antipolar order that needs a larger cell wasn't tried, and could lie far lower, even below the crystal.", "The search can miss a real ferroelectric, as in our tests it did NaNO₂, which reverses by turning its groups.", "The values leave out spin–orbit coupling.", "The remaining notes are on the crystal's structure and ground state.", "r²SCAN+U can choose the wrong magnetic order, or give one to a crystal that really has none."], "caution": "Some of these results are doubtful; see the notes after them.", "structure": {"cell": {"a": 4.584, "c": 9.134}, "sites": [["Cr", "2a", 0, 0, 0], ["Ti", "2a", 0, 0, 0.3295], ["Sn", "2a", 0, 0, 0.6675], ["O", "4c", 0.1868, 0.1868, 0.166], ["O", "4c", 0.1991, 0.1991, 0.8433], ["O", "4c", 0.2078, 0.2078, 0.4952]], "relaxed_in": "r²SCAN+U (U = 1 eV on Cr and 1.4 eV on Ti)", "starting_structure": "a calculated one from the Alexandria database"}, "values": {"spontaneous_polarisation_μC_per_cm2": null, "switching_barrier_upper_bound_meV_per_atom": null, "polar_well_depth_upper_bound_meV_per_atom": null, "ideal_switching_field_upper_bound_MV_per_cm": null}, "ground_state": {"method": "r²SCAN+U", "program": "dft", "energy_above_hull_meV_per_atom": 67, "magnetic_order": "ferromagnetic", "kind_of_order_is_decided_in_this_method": false}, "notes_on_the_results": {"notes": ["Those differ slightly, which adds to the error of any difference between the runs, and can by itself fail a check.", "This run failed a check, so its figures are only in these notes, as calculated, and aren't given as values. The non-polar structure that was found is so distant that, without a firm path to it, it says little of the polar well.", "No polarisation or barrier is given. The reference is a non-polar structure halfway to the reversed crystal, but the moments change on the way to it. Each atom is taken straight to a nearby place of its kind in the reversed copy, so routes on which a group turns far, and most on which layers slide, aren't tried.", "Relaxed with its symmetry held, the reference has space group P-1, and came out 210 meV per atom above the crystal.", "With its own axes and origin, it has a = 5.017 Å, b = 5.621 Å, c = 7.814 Å, alpha = 87.6°, beta = 89.02° and gamma = 87.85°, with Cr at 2i (0.1007, 0.3135, 0.7494), Ti at 1a (0, 0, 0), Ti at 1h (0.5, 0.5, 0.5), Sn at 1b (0, 0, 0.5), Sn at 1e (0.5, 0.5, 0), O at 2i (0.0439, 0.9721, 0.758), O at 2i (0.1648, 0.6814, 0.0768), O at 2i (0.177, 0.6764, 0.4174), O at 2i (0.3035, 0.1992, 0.9603), O at 2i (0.3091, 0.2152, 0.533) and O at 2i (0.3533, 0.54, 0.7429).", "The search found only far references, which take a large shear, or a shift of over 1.2 Å for some atom or 0.56 Å as a root mean square. A real crystal may well not switch by so long a route.", "With a U this crystal's electrons have several states, which weren't searched again in the reference. That could therefore lie lower, so its energy, the well's depth and the field aren't given as values. Where a reference slides back into the crystal, it is relaxed again from a symmetric filling of the orbitals, which can leave it tens of meV per atom too high.", "The remaining notes are on the crystal's structure and ground state.", "The magnetic order is undecided, since the lowest states are too close to rank with confidence.", "The gap depends on the order: in r²SCAN+U and on the same k-points, another state, with opposed spins and no net moment, has a gap that is 0.28 eV wider.", "In our tests on oxides of tetravalent or pentavalent Cr, so narrow a gap in r²SCAN with a U was typically a quarter of HSE06's. So it may be several times too narrow, though the only one that we could set against measurement was too wide."]}, "run_times": {"this_property": ["r²SCAN+U relaxation, 2 runs (18 atoms, spin-polarised): 28 s (90 k-points, 2 steps) and 72 s (100 k-points, 15 steps) on 16 vCPUs (AMD EPYC).", "r²SCAN+U single point (18 atoms, 180 k-points, spin-polarised): 44 s on 16 vCPUs (AMD EPYC).", "r²SCAN+U single point with band energies, 3 runs (18 atoms, 180 k-points, spin-polarised): from 48 s (bands at 36 k-points) to 1.7 min (bands at 155 k-points) on 16 vCPUs (AMD EPYC), summing to 3.4 min.", "r²SCAN+U single point with Berry-phase polarisation, 7 runs (18 atoms, 144 k-points, spin-polarised): 34 to 67 s each on 16 vCPUs (AMD EPYC), summing to 5.0 min.", "r²SCAN+U single point with Berry-phase polarisation (18 atoms, 144 k-points, spin-polarised): 26 s on 4 vCPUs (AMD EPYC).", "r²SCAN+U single point with Berry-phase polarisation, 3 runs (18 atoms, 144 k-points, spin-polarised): 2.1 to 2.5 min each on 16 vCPUs (AMD EPYC), summing to 6.8 min.", "Together these used 4.7 vCPU-hours."]}}